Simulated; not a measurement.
{"formula": "PdPt14Ga", "space_group": "Amm2", "property": "Bader charges", "method": {"name": "r²SCAN, with Bader's analysis of the density", "program": "our DFT code", "known_error": "In our tests on over 100 crystals, our DFT code's and VASP's mean charges of an element differed by 0.01 e in the median, and by about 0.3 e at most, in perchlorates, where our DFT code's match a calculation with all the electrons."}, "notes": ["Sites are numbered by element in the order of the structure's list, and are given only where an element's atoms differ by 0.05 e or more.", "A Bader charge is not an oxidation state: in a salt it's usually smaller, and in an alloy it also counts how the atoms share the space.", "Our own script averages the atoms' charges, and gives any maximum of the density on a bond between two like atoms of a non-metal or metalloid to those atoms.", "Electrons between the atoms, as in an electride, count as an atom's unless the density has a maximum there.", "The values leave out spin–orbit coupling."], "structure": {"cell": {"a": 9.241, "b": 5.504, "c": 9.576}, "sites": [["Pd", "2a", 0, 0, 0], ["Pt", "2b", 0.5, 0, 0.182], ["Pt", "2b", 0.5, 0, 0.6803], ["Pt", "4c", 0.2421, 0, 0.3433], ["Pt", "4c", 0.2497, 0, 0.8412], ["Pt", "4d", 0, 0.2482, 0.7504], ["Pt", "4e", 0.5, 0.2497, 0.4312], ["Pt", "8f", 0.2461, 0.2494, 0.5912], ["Ga", "2a", 0, 0, 0.5048]], "relaxed_in": "r²SCAN", "starting_structure": "a calculated one from the Alexandria database"}, "values": {"mean_charges_e": {"Pd": 0.05, "Pt": -0.07, "Ga": 0.97}, "charges_of_unlike_sites_e": {"Pt1": -0.02, "Pt2": -0.01, "Pt3": -0.09, "Pt4": -0.03, "Pt5": -0.19, "Pt6": -0.02, "Pt7": -0.09}, "mean_basin_volumes_Å3": {"Pd": 14.0, "Pt": 15.6, "Ga": 10.4}}, "ground_state": {"method": "r²SCAN", "program": "our DFT code", "energy_above_hull_meV_per_atom": 38, "magnetic_order": "none"}, "run_times": {"this_property": ["Our DFT code, r²SCAN single point with Bader charges (16 atoms, 1,008 k-points): 91 s on 16 vCPUs (Intel Xeon)."]}}